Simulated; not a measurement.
{"formula": "HfAs2O7", "space_group": "P2_1/c", "property": "point defect", "of": {"defect": "Hf vacancy"}, "method": {"name": "r²SCAN supercell at one k-point, searched from several starting structures in PBEsol, corrected for its size, and set against HSE06's band edges", "program": "VASP 6.6.1, with our DFT code for the band edges and the permittivity, and pydefect 0.10.1 for the correction"}, "notes": ["Charges from +2 to −4 were calculated, in a supercell of 80 atoms whose images lie 10.2 Å apart. There, at one mean-value k-point, away from Γ, VASP relaxed 74 defect structures with PBEsol, and then, with r²SCAN, the best at each charge that the defect held. A relaxation stops, often at its first step in the second functional, once it is predicted to gain under 4 meV more in the first or 8 meV in the second, and that gain is counted. One that runs out of steps may have up to 50 meV left. The size correction (after Kumagai and Oba) uses a static permittivity of 8.0 to 8.5 by axis.", "Only the nearest neighbours are listed, so longer bonds may be left out.", "The remaining notes are on the crystal's structure and ground state.", "The gap in r²SCAN is typically 20 to 30% too narrow, by our tests."], "caution": "Some of these results are doubtful; see the notes after them.", "structure": {"cell": {"a": 5.423, "b": 13.27, "c": 10.186, "beta": 121.48}, "sites": [["Hf", "4e", 0.1314, 0.1531, 0.345], ["As", "4e", 0.2828, 0.6865, 0.5653], ["As", "4e", 0.3901, 0.0204, 0.69], ["O", "4e", 0.0191, 0.6768, 0.3828], ["O", "4e", 0.1395, 0.5282, 0.2186], ["O", "4e", 0.1822, 0.7457, 0.1666], ["O", "4e", 0.2676, 0.1197, 0.5729], ["O", "4e", 0.3294, 0.5623, 0.6314], ["O", "4e", 0.4036, 0.2233, 0.9112], ["O", "4e", 0.4621, 0.0665, 0.3649]], "relaxed_in": "r²SCAN", "starting_structure": "a guess, made by putting other elements into another crystal's structure, and relaxing or resizing it with learned potentials"}, "values": {"stable_charges": null, "transition_levels": null, "formation_energy_with_fermi_level_at_valence_band_top_eV": null, "formation_energy_with_fermi_level_in_mid_gap_eV": null}, "ground_state": {"method": "r²SCAN", "program": "our DFT code", "energy_above_hull_meV_per_atom": 0, "magnetic_order": "none"}, "notes_on_the_results": {"notes": ["The band edges are HSE06's, by our DFT code, 6.2 eV apart. Aligned by the mean electrostatic potential, HSE06's valence-band top lies 0.82 eV below r²SCAN's, and its conduction-band bottom 0.47 eV above r²SCAN's, whose gap is 4.95 eV with the supercell's settings. These values leave out spin–orbit coupling, which hardly changes the ground state's gap. Unless it is said below, a deep level stays put while those edges move, so its depth changes by that edge's shift.", "The defect's levels aren't settled, since at a charge of +2 and 0 the whole cell rearranged. Started from the same rearrangement, the perfect supercell gains nothing that matters in PBEsol, so the rearrangement is the defect's own, and reaches too far for this cell.", "The study goes on without counting those runs of the defect, so none of the numbers below is settled. As the Fermi level rises through the gap, the defect's charge goes from +2 to +1, then 0, then −1, then −2, then −3, then −4. (+2/+1) lies 0.89 eV above the valence-band top and 5.35 eV below the conduction-band bottom. (+1/0) lies 1.84 eV above the valence-band top and 4.40 eV below the conduction-band bottom. (0/−1) lies 2.31 eV above the valence-band top and 3.94 eV below the conduction-band bottom. (−1/−2) lies 2.57 eV above the valence-band top and 3.67 eV below the conduction-band bottom. (−2/−3) isn't settled: it comes out 3.47 eV above the valence-band top and 2.78 eV below the conduction-band bottom, but would move towards the trapped hole's level by as much as that one is too deep. The crossing (−2/−4) doesn't depend on that, and lies 3.79 eV above the valence-band top. (−3/−4) lies 4.10 eV above the valence-band top and 2.14 eV below the conduction-band bottom: its hole traps itself on a single O (one with 1 As neighbour). That comes from the closed shell's own orbital, counted from the band edge, which avoids the self-interaction that spreads such a carrier. This level moves with that edge, so HSE06's shift is no part of its depth.", "At a charge of −4, its 6 nearest O (at first 2.04 to 2.08 Å away) move by 0.1 to 0.3 Å outwards. At a charge of −2, one O atom nearby moves 1.0 Å, and then has 2 As at 1.71 to 1.91 Å, while 10 other O atoms move 0.5 to 1.0 Å, and two O have formed a bond of 1.49 Å. At a charge of −1, with one unpaired electron and 75% of the atoms' spin on two O, one O atom nearby moves 1.0 Å, and then has 2 As at 1.71 to 1.92 Å, while 9 other O atoms move 0.5 to 1.0 Å, and two O have formed a bond of 1.48 Å. At a charge of 0, one O atom nearby moves 1.9 Å, and then has 2 O at 1.43 to 1.47 Å, while 2 other O atoms move 1.3 to 1.4 Å. At a charge of +1, with one unpaired electron and 60% of the atoms' spin on one O, one O atom nearby moves 2.1 Å, and then has 2 O at 1.42 to 1.51 Å, while 2 other O atoms move 1.4 Å. At a charge of −3 the defect has the trapped hole. 85% of its orbital is on one O, with 8% on another O nearby. The first O's bond to As, of 1.61 Å, lengthens by 0.10 Å.", "Formation energy, not settled: 7.46 eV with the Fermi level in mid-gap (6.08 eV at the valence-band top and −3.70 eV at the conduction-band bottom), under the conditions of growth that favour the defect most, with a chemical potential, counted from the element at 0 K, of −10.03 eV for Hf, in equilibrium with O₂ gas at 1000 K and 1 bar and solid HfAs₈O₁₈ (structure by analogy). Under the conditions that favour it least, it costs 1.22 eV more. Where the energy is below zero, the defect would form until it had moved the Fermi level.", "At a charge of −1 the defect can capture an electron from the conduction-band bottom, which frees 3.67 eV. Its luminescence isn't settled, since its levels aren't, so these numbers are only for information. The atoms then move, by 3.2 amu^½ Å in mass-weighted distance, and give 0.87 eV to phonons, so the emission peaks at 2.80 eV. Of that relaxation, 0.35 eV is the correction for the cell's size, mostly for the ions' polarisation beyond it. The motion and its forces are only those within the cell. By the forces that set off that motion, the phonons' mean energy is 84 meV, and so the Huang–Rhys factor is 10. That makes the band 0.64 eV wide at half its height in the cold, and 0.66 eV at 300 K. The two states' parabolas cross 2.2 eV up, which is the classical barrier to capture without light. Any error in HSE06's gap passes into these energies.", "At a charge of +2, 0 and −2 at least one starting structure didn't settle, or rearranged the whole cell, and is left out. At a charge of −2 or above, the vacancy's holes can bond the anions around it in many ways. So further starting structures brought those anions together, or moved one towards the empty site. The most promising new structures, if any, were also relaxed in r²SCAN, and count where it finds them clearly lower. A still lower one isn't ruled out.", "These further numbers aren't settled. States at a charge of +2 and 0 aren't counted, since the whole cell rearranged. If they are counted, then by r²SCAN's own states, at +2, +1, 0, −1, −2, −3 and −4, without the trapped one, (+2/+1) lies 1.55 eV above the valence-band top, (+1/0) lies 1.65 eV above the valence-band top and (0/−1) lies 2.50 eV above the valence-band top."], "on_the_method": {"known_error": "This sort of defect wasn't checked systematically, but donors' levels deeper than 0.1 eV were 0.4 eV from measured ones on average, and anion vacancies' 0.6 eV; formation energies were 0.5 eV off for Schottky and Frenkel pairs, nearly all in halides, and a like calculation of neutral oxygen vacancies was 0.8 eV off."}}, "run_times": {"this_property": ["Our DFT code, r²SCAN single point (40 atoms, 24 k-points): 13 s on 16 vCPUs (AMD EPYC).", "Our DFT code, HSE06 single point (40 atoms, 12 k-points): 2.5 min on 32 vCPUs (AMD EPYC).", "Our DFT code, r²SCAN single point with band energies (40 atoms, 40 k-points, bands at 4 k-points): 18 s on 16 vCPUs (AMD EPYC).", "Our DFT code, r²SCAN DFPT Γ-point phonons, permittivity and Born charges with their ground state (40 atoms, 24 k-points, further k-points of its own for the field's response): 3.9 min on 16 vCPUs (AMD EPYC).", "pydefect, finite-size charge corrections, 83 runs: 2 to 4 s each on 4 vCPUs, summing to 3.2 min.", "Its runs, timed or not, include those on the perfect crystal, and any on an element, but not those behind its hull of competing phases."]}}